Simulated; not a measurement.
{"formula": "HfNiSn", "space_group": "F-43m", "property": "point defect", "of": {"defect": "interstitial H"}, "method": {"name": "HSE06 supercell at one k-point, with the atoms held where r²SCAN left them after a search in PBEsol, and corrected for its size", "program": "VASP 6.6.1, with our DFT code for the band gap and the permittivities, and pydefect 0.10.1 for the correction", "known_error": "Hydrogen's levels were 0.09 eV from measured ones on average in eight semiconductors."}, "notes": ["Charges from +1 to −1 were calculated, in a supercell of 48 atoms whose images lie 10.5 Å apart. There, at one mean-value k-point, away from Γ, VASP relaxed eleven defect structures with PBEsol, and then, with r²SCAN, the best at each charge that the defect held. A relaxation stops, often at its first step in the second functional, once it is predicted to gain under 4 meV more in the first or 8 meV in the second, and that gain is counted. One that runs out of steps may have up to 50 meV left. The size correction (after Kumagai and Oba) uses a static permittivity of 23.", "This method can miss carriers that trap themselves on low-spin Co in its oxides, so it may miss one on Ni here, and a shallow level may in truth be deep.", "Only its likeliest places were calculated, so a lower one may have been missed. Only the nearest neighbours are listed, so longer bonds may be left out.", "A shallow level's depth isn't the hybrid's own, since the model takes its mass and permittivity from the study in r²SCAN.", "The remaining notes are on the crystal's structure and ground state.", "In an intermetallic compound, boride, carbide or silicide of a transition metal, the gap in r²SCAN can be too wide as well as too narrow."], "caution": "Some of these results are doubtful; see the notes after them.", "values": {"host_band_gap_eV": 0.46, "stable_charges": [1, 0], "transition_levels": [{"charges": "+1/0", "above_valence_band_eV": 0.45, "below_conduction_band_eV": 0.01, "kind": "shallow donor"}]}, "structure": {"cell": {"a": 6.077}, "sites": [["Hf", "4a", 0, 0, 0], ["Ni", "4c", 0.25, 0.25, 0.25], ["Sn", "4b", 0.5, 0.5, 0.5]], "relaxed_in": "r²SCAN", "starting_structure": "a calculated one from the Materials Project"}, "ground_state": {"method": "r²SCAN", "program": "our DFT code", "energy_above_hull_meV_per_atom": 0, "magnetic_order": "none"}, "notes_on_the_results": {"notes": ["VASP then ran HSE06 on two of the defect's structures and on the perfect cell, with the atoms held. Those are the states that were stable in r²SCAN or might become so, and the hybrid hasn't tested any other charge. The valence-band top is the perfect cell's highest level, moved by r²SCAN's step from its k-point to the true top, and the gap of 0.5 eV is HSE06's by our DFT code. These values leave out spin–orbit coupling, which narrows the ground state's gap by 0.07 eV.", "As the Fermi level rises through the gap, the defect's charge goes from +1 to 0. (+1/0) is shallow: no deeper state of its electron was found, and a hydrogen-like model with a calculated band mass of 0.55 free-electron masses binds it by roughly 0.014 eV. No negative state was found to be stable in the gap.", "Counting from the valence-band top, the study from r²SCAN's energies, in the same gap, has (+1/0) shallow, about 0.014 eV from the conduction-band bottom by a hydrogen-like model.", "At a charge of +1, it has 1 Ni at 1.56 Å.", "In HSE06 some of the charge is in a band at a charge of 0, so that state is left out.", "These further numbers aren't settled. A state at a charge of 0 isn't counted, since some of the charge is in a band. If it is counted, then by HSE06's own states, at +1 and 0, (+1/0) lies 0.08 eV below the conduction-band bottom. The energy of so spread an electron depends on the cell. At its one k-point, the perfect crystal's lowest empty level lies 0.20 eV above the conduction-band bottom, and the electron gains up to 0.15 eV by exchange with itself.", "The remaining notes are on the crystal's structure and ground state.", "Learned potentials relaxed some other structures of this formula and put them higher, and DFT didn't calculate them, so one may still be lower."]}, "run_times": {"this_property": ["Our DFT code, r²SCAN single point (3 atoms, 6×6×6 k-mesh): 5 s on 4 vCPUs (AMD EPYC).", "Our DFT code, HSE06 single point with band energies (3 atoms, 7×7×7 k-mesh, bands at 2 k-points): 20 s on 16 vCPUs (AMD EPYC).", "Our DFT code, r²SCAN single point with band energies (3 atoms, 7×7×7 k-mesh, bands at 4 k-points): 5 s on 4 vCPUs (AMD EPYC).", "Our DFT code, r²SCAN DFPT Γ-point phonons, permittivity and Born charges with their ground state (3 atoms, 7×7×7 k-mesh, further k-points of its own for the field's response): 38 s on 4 vCPUs (Intel Xeon Platinum 8259CL).", "pydefect, finite-size charge corrections, 12 runs: 2 to 3 s each on 4 vCPUs (AMD EPYC), summing to 27 s.", "Its runs, timed or not, include those on the perfect crystal, and the semilocal search for the defect's structures."]}}